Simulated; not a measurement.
{"formula": "Pb2TcBr8", "space_group": "C2/m", "property": "band gap", "method": {"name": "HSE06, without phonons or spin–orbit coupling", "program": "dft", "known_error": "In our one test on a magnet of a 4d or 5d metal HSE06's gap was about 2 eV wider than the measured one, and in 44 magnetic insulators of 3d metals it missed by 0.7 eV on average."}, "notes": ["Whether the gap is direct is judged in the zone of the magnetic cell, which is twice as large as the crystal's primitive cell and folds its bands.", "Spin–orbit coupling, which is left out, may change this gap.", "The remaining notes are on the crystal's structure and ground state.", "r²SCAN+rVV10 can choose the wrong magnetic order, or give one to a crystal that really has none."], "structure": {"cell": {"a": 11.995, "b": 8.057, "c": 7.568, "beta": 88.96}, "sites": [["Pb", "4h", 0, -0.248, 0.5], ["Tc", "2a", 0, 0, 0], ["Br", "4i", 0.1392, 0, 0.745], ["Br", "4i", 0.3491, 0, 0.3874], ["Br", "8j", 0.1149, 0.2237, 0.1424]], "relaxed_in": "r²SCAN+rVV10", "starting_structure": "a calculated one from the Alexandria database"}, "values": {"band_gap_eV": 2.22, "gap_type": "indirect, but nearly direct", "least_direct_gap_eV": 2.24, "band_gap_with_spin_orbit_eV": null}, "ground_state": {"method": "r²SCAN+rVV10", "program": "dft", "energy_above_hull_meV_per_atom": 31, "band_gap_eV": 1.53, "band_gap_with_spin_orbit_eV": 1.46, "magnetic_order": "antiferromagnetic"}, "notes_on_the_results": {"notes": ["HSE06 with spin–orbit coupling isn't set up here for magnets. The change that the coupling makes in r²SCAN+rVV10 would leave a gap of 2.15 eV, but what it does to this partly filled shell there needn't hold in HSE06."]}, "run_times": {"this_property": ["HSE06 single point with band energies (22 atoms, 12 k-points, bands at 9 k-points, spin-polarised): 1.7 min on 32 vCPUs (Intel Xeon)."]}}